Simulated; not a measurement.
{"formula": "Ba2ScMoO6", "space_group": "I4/mmm", "property": "Bader charges", "method": {"name": "r²SCAN+U (U = 2.7 eV on Mo), with Bader's analysis of the density", "program": "our DFT code", "known_error": "In our tests on over 100 crystals, our DFT code's and VASP's mean charges of an element differed by 0.01 e in the median, and by about 0.3 e at most, in perchlorates, where our DFT code's match a calculation with all the electrons."}, "notes": ["Sites are numbered by element in the order of the structure's list, and are given only where an element's atoms differ by 0.05 e or more.", "A Bader charge is not an oxidation state: in a salt it's usually smaller, and in an alloy it also counts how the atoms share the space.", "Our own script averages the atoms' charges, and gives any maximum of the density on a bond between two like atoms of a non-metal or metalloid to those atoms.", "The remaining notes are on the crystal's structure and ground state.", "The gap in r²SCAN+U may be too narrow, but a U on Mo or W can also open a gap in a crystal that is really a metal.", "r²SCAN+U can choose the wrong magnetic order, or give one to a crystal that really has none.", "A U can give moments to a compound with one d electron that really has none, as it does the metal SrVO₃, and VO₂, whose ions really pair.", "With a U, an order of the d orbitals can distort a crystal far more than it really does."], "caution": "The crystal's structure or ground state is in some doubt; see the notes after the results.", "structure": {"cell": {"a": 5.835, "c": 8.093}, "sites": [["Ba", "4d", 0, 0.5, 0.25], ["Sc", "2a", 0, 0, 0], ["Mo", "2b", 0, 0, 0.5], ["O", "4e", 0, 0, 0.264], ["O", "8h", 0.2548, 0.2548, 0]], "relaxed_in": "r²SCAN+U (U = 2.7 eV on Mo)", "starting_structure": "a calculated one from the Open Quantum Materials Database"}, "values": {"mean_charges_e": {"Ba": 1.58, "Sc": 2.09, "Mo": 2.64, "O": -1.32}, "charges_of_unlike_sites_e": {"O1": -1.28, "O2": -1.33}, "mean_basin_volumes_Å3": {"Ba": 21.5, "Sc": 8.3, "Mo": 9.2, "O": 12.9}}, "ground_state": {"method": "r²SCAN+U", "program": "our DFT code", "energy_above_hull_meV_per_atom": 0, "magnetic_order": "antiferromagnetic"}, "notes_on_the_results": {"notes": ["The remaining notes are on the crystal's structure and ground state.", "The crystal's relaxation began in space group Fm-3m with 10 atoms in the primitive cell, and didn't keep that symmetry.", "Against the structure on which the magnetic orders were first compared, the lowest one's relaxation strains the crystal by up to 1.4% and shifts atoms by up to 0.05 Å."]}, "run_times": {"this_property": ["Our DFT code, r²SCAN+U single point with Bader charges (40 atoms, 128 k-points, spin-polarised): 5.8 min on 16 vCPUs (AMD EPYC)."]}}